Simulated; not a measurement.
{"formula": "CdSnP2", "space_group": "I-42d", "property": "an insulator's gap by GW with its levels iterated, and r²SCAN's screening held", "method": {"name": "evGW₀, starting from the crystal as relaxed in r²SCAN+rVV10", "program": "VASP 6.6.1; our DFT code", "as_run": ["evGW₀, by VASP on top of our DFT code's G₀W₀, on the structure that r²SCAN+rVV10 relaxed in our DFT code, without spin–orbit coupling or phonons. The levels in G are iterated, while the orbitals and the screening stay r²SCAN's."], "by_quantity": ["band gap, least direct gap: evGW₀"], "in_general": "The quasiparticle levels are put back into the Green's function until they reproduce themselves, while the orbitals and the screening stay r²SCAN's. That suits s and p semiconductors, and fails where r²SCAN's bands are poor. Spin–orbit coupling and phonons are left out. On nine simple solids it missed measured gaps, with phonons' effect removed, by 0.1 eV on average and 0.4 at worst. Our DFT code calculates the first step and VASP the further cycles. Our own scripts extrapolate the first step in plane waves and k-points, add the cycles' change, and interpolate onto denser bands."}, "notes": ["evGW₀, by VASP on top of our DFT code's G₀W₀, on the structure that r²SCAN+rVV10 relaxed in our DFT code, without spin–orbit coupling or phonons. The levels in G are iterated, while the orbitals and the screening stay r²SCAN's.", "Spin–orbit coupling on Sn can narrow the gap by tenths of an eV or more where its p or d states form a band edge, above all a degenerate one."], "structure": {"cell": {"a": 5.911, "c": 11.551}, "sites": [["Cd", "4a", 0, 0, 0], ["Sn", "4b", 0, 0, 0.5], ["P", "8d", 0.2571, 0.25, 0.125]], "relaxed_in": "r²SCAN+rVV10", "starting_structure": "a calculated one from the Materials Project"}, "values": {"band_gap_by_evGW₀_in_eV": 1.23, "least_direct_gap_by_evGW₀_in_eV": 1.23}, "notes_on_the_results": {"notes": ["Band gap by evGW₀: 1.23 eV, direct, at Γ.", "Between the two edge states r²SCAN gives a gap of 0.84 eV, one step of GW from it gives 1.17 and evGW₀ gives 1.23.", "One step keeps only the share Z of the correction, 0.75 at the top and 0.77 at the bottom, and iterating the levels restores part of the rest.", "Convergence: the first step is our DFT code's, extrapolated in its k-mesh and basis, with a remainder that is fitted to higher cutoffs in small cells. What the cycles add to it is VASP's, on 16 k-points with the screening cut off at 100 eV. The numerical error is about ±0.09 eV, its largest part from the first step's extrapolations."], "on_the_method": {"caveats": ["The numerical error is about ±0.09 eV, its largest part from the first step's extrapolations."], "uncertainty_of_the_calculation": {"band gap": "0.09 eV"}}}, "run_times": {"this_calculation": ["Our DFT code, G₀W₀@r²SCAN quasiparticle energies with their ground state, 5 runs (8 atoms): from 39 s (4 k-points, 502 bands, 100 eV screening cutoff) to 66 min (4 k-points, 1,973 bands, 260 eV screening cutoff) on 4 vCPUs, summing to 77 min.", "Our DFT code, G₀W₀@r²SCAN quasiparticle energies with their ground state (8 atoms, 75 k-points, 502 bands, 100 eV screening cutoff): 4.2 min on 16 vCPUs (AMD EPYC).", "Our DFT code, r²SCAN+rVV10 single point with band energies, 2 runs (8 atoms, 147 k-points): 15 s (bands at 1 k-point) and 18 s (bands at 11 k-points) on 4 vCPUs (AMD EPYC)."]}}